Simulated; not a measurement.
{"formula": "La2Zn7Ge", "space_group": "P-4m2", "property": "plasma frequency and Fermi velocity", "method": {"name": "r²SCAN", "program": "The DFT code and BoltzTraP2 26.3.1", "known_error": "In our tests on 28 metals, its plasma frequencies missed the measured ones by 13% in the median and were mostly too high, most of all in the magnets Fe and FeSn, at 1.7 and 2.6 times the measured."}, "notes": ["BoltzTraP2 interpolated the bands from 276 irreducible k-points. The sums over the Fermi surface are at 300 K, without spin–orbit coupling. The plasma frequency is Drude's, unscreened. All electrons are taken to have one mean free path λ, which isn't calculated. Correlations that make electrons heavier are left out."], "structure": {"cell": {"a": 4.313, "c": 10.398}, "sites": [["La", "2g", 0, 0.5, 0.2496], ["Zn", "1a", 0, 0, 0], ["Zn", "1b", 0.5, 0.5, 0], ["Zn", "1c", 0.5, 0.5, 0.5], ["Zn", "2g", 0, 0.5, 0.6346], ["Zn", "2g", 0, 0.5, 0.8722], ["Ge", "1d", 0, 0, 0.5]], "relaxed_in": "r²SCAN", "starting_structure": "a calculated one from the Alexandria database"}, "values": {"plasma_frequency_eV": 4.44, "rms_fermi_velocity_1e5_m_per_s": 6.09, "resistivity_times_mean_free_path_1e-16_ohm_m2": 15.8, "lowest_plasma_frequency_eV": 3.39, "highest_plasma_frequency_eV": 4.88, "resistivity_times_mean_free_path_along_best_axis_1e-16_ohm_m2": 13.0, "resistivity_times_mean_free_path_along_worst_axis_1e-16_ohm_m2": 27.3}, "ground_state": {"method": "r²SCAN", "program": "dft", "energy_above_hull_meV_per_atom": 51, "magnetic_order": "none"}, "notes_on_the_results": {"notes": ["The plasma frequency is 4.88 eV in the ab plane and 3.39 along c, with a root mean square of 4.44. On their own k-mesh, these sums have 0.39 states per eV and atom at the Fermi level.", "The resistivity times λ is 13.0 × 10⁻¹⁶ Ω m² in the ab plane and 27.3 along c, with a harmonic mean of 15.8."]}, "run_times": {"this_property": ["r²SCAN single point with band energies (10 atoms, 256 k-points, bands at 50 k-points): 24 s on 4 vCPUs (AMD EPYC).", "r²SCAN single point with band energies, 4 runs (10 atoms, 256 k-points): from 14 s (bands at 115 k-points) to 35 s (bands at 320 k-points) on 16 vCPUs (AMD EPYC), summing to 94 s.", "BoltzTraP2, band interpolation and Boltzmann transport, 3 runs (10 atoms, 5 bands): from 5 s (50 irreducible k-points) to 6 s (276 irreducible k-points) on 4 vCPUs (AMD EPYC), summing to 17 s.", "Together these used 28 vCPU-minutes."]}}